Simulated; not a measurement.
{"formula": "La4Ge2As", "space_group": "I-42d", "property": "magnetic moments under pressure", "method": {"name": "r²SCAN, from cells of slightly less and more volume with the shape and atoms relaxed, at 0 K", "program": "dft", "known_error": "In our tests of r²SCAN on three strongly magnetic metals, the net moment's fall with pressure was within 12% of the measured one in two of them, but three times too small in YFe₂, and in 29 crystals whose d ln m/d ln V was 1 or more, another meta-GGA found no magnetic order in half, and typically differed by a factor of two in the rest."}, "caution": "The crystal's structure or ground state is in some doubt; see the notes after the results.", "structure": {"cell": {"a": 9.344, "c": 9.33}, "sites": [["La", "16e", 0.0676, 0.1846, 0.3095], ["Ge", "8d", 0.3742, 0.25, 0.125], ["As", "4a", 0, 0, 0]], "relaxed_in": "r²SCAN", "starting_structure": "a guess, made by putting other elements into another crystal's structure, and relaxing or resizing it with learned potentials"}, "values": {"log_moment_slope_with_log_volume": 7.22, "hydrostatic_bulk_modulus_GPa": 55.4}, "ground_state": {"method": "r²SCAN", "program": "dft", "energy_above_hull_meV_per_atom": 14, "magnetic_order": "ferromagnetic", "kind_of_order_is_decided_in_this_method": false}, "notes_on_the_results": {"notes": ["With 2% less and more volume (steps of 0.02 in ln V), and the shape and atoms relaxed, in the same magnetic order, the pressure changes by +1.15 and −1.06 GPa, which is a bulk modulus of 55.4 GPa. Each 1% of volume changes a by 0.32% and c by 0.36%.", "The integral of the spin density's size, which is 0.10 μB per atom, changes by −16.77% when squeezed and by +12.10% when stretched, so d ln m/d ln V is 7.22. The net moment changes by −0.099 and +0.070 μB per formula unit.", "The remaining notes are on the crystal's structure and ground state.", "The magnetic order is undecided, since the lowest states are too close to rank with confidence. DFT often gives a metal weak moments that the real one lacks, so this one's may not be real."]}, "run_times": {"this_property": ["r²SCAN relaxation in a fixed cell, 7 runs (14 atoms, 6×6×6 k-mesh, spin-polarised): from 38 s to 3.1 min (both of those: 2 steps) on 16 vCPUs, summing to 14 min."]}}